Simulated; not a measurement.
{"formula": "Pr2NCl3", "space_group": "Ibam", "property": "refractive index and optical absorption", "method": {"name": "r²SCAN by independent particles, moved to HSE06's gap, without excitons, local fields, phonons or spin–orbit coupling", "program": "our DFT code"}, "notes": ["The 4f electrons of Pr are held in the core, so every transition from or to them is missing, and the real crystal can absorb light below these onsets.", "The onsets rest on HSE06's gap, which is too narrow in such halides, and leave out excitons, which lower a real edge and so take back part of that error. In our tests on five, that gap lay from 1.5 eV under the measured edge of absorption to 0.3 above it.", "The remaining notes are on the crystal's structure and ground state.", "Pr is calculated as trivalent, with its 4f electrons held in the core, so their moment and levels are left out. Its PAW file is pslibrary's, regenerated with an added f projector that was set by agreement with VASP.", "The gap in r²SCAN is usually too narrow, but the 4f levels that are left out, above all Pr's and Tb's, can really lie inside a wide gap, and make the real one narrower still."], "values": {"refractive_index_at_long_wavelengths": 2.04, "electronic_permittivity": 4.15, "refractive_index_at_589_nm": 2.1, "refractive_index_at_589_nm_by_polarisation": {"along a": 2.08, "along b": 2.07, "along c": 2.13}, "birefringence_at_long_wavelengths": 0.051, "birefringence_at_589_nm": 0.061, "abbe_number": 25, "onset_of_direct_absorption_at_1_per_μm_eV": 4.52, "onset_above_band_gap_eV": 0.1, "onset_of_direct_absorption_at_10_per_μm_eV": 4.78, "direct_absorption_at_589_nm_per_μm": 0, "efficiency_of_an_ideal_solar_cell_0.5_μm_thick_by_direct_absorption_percent": 0.0}, "structure": {"cell": {"a": 6.882, "b": 13.656, "c": 6.196}, "sites": [["Pr", "8j", 0.1769, 0.0933, 0], ["N", "4a", 0, 0, 0.25], ["Cl", "4b", 0.5, 0, 0.25], ["Cl", "8j", 0.1805, 0.7987, 0]], "relaxed_in": "r²SCAN", "starting_structure": "a calculated one from the Materials Project"}, "ground_state": {"method": "r²SCAN", "program": "our DFT code", "energy_above_hull_meV_per_atom": 0, "magnetic_order_without_4f_moments": "none"}, "notes_on_the_results": {"notes": ["Every transition is moved up by 0.71 eV, which makes the least direct gap 4.44 eV, as in HSE06. The band gap in HSE06 is 4.42 eV, and without phonons nothing is absorbed between the two.", "The transition across r²SCAN's least direct gap, at Γ, is forbidden or nearly so: its Kane energy 2|p|²/m is under 0.01 eV. The first transition at that point whose mean Kane energy is 1 eV or more lies 0.37 eV higher.", "Some polarisation reaches 1 per μm at 4.51 eV, and at 4.67 eV all of them do, a spread of 0.16 eV. By axis, it is first reached at 4.53 eV along a, 4.67 eV along b and 4.51 eV along c.", "Up to 11 eV, the mean ε₂, smoothed, has peaks of 4.4 at 5.5 eV and 7.2 at 8.4 eV."], "on_the_method": {"known_error": "We have no test with 4f electrons held in the core, and in our tests on 54 other crystals with direct gaps over 1.2 eV, it missed the refractive index measured below the gap by 3% on average."}}, "run_times": {"this_property": ["Our DFT code, HSE06 single point with band energies (12 atoms, 16 k-points, bands at 6 k-points): 85 s on 16 vCPUs (AMD EPYC).", "Our DFT code, r²SCAN single point with independent-particle optics, 2 runs (12 atoms, 72 k-points): 16 s (1 k-point for the optics, 48 empty bands) and 3.8 min (74 empty bands) on 4 vCPUs (AMD EPYC).", "Together these used 39 vCPU-minutes."]}}